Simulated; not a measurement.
{"formula": "Ta2NbCo9", "space_group": "R-3m", "property": "relaxed structure and formation energy", "method": {"name": "r²SCAN", "program": "dft", "known_error": "On magnetic metals in our tests, it missed measured formation enthalpies by 0.08 eV per atom and volumes by 2% on average. Its competing phases and elements may have used any of our builds. Put on one zero, their energies agreed within 0.13 meV per atom in nine of ten, but about one magnetic run in fifty ended in another state."}, "notes": ["A learned potential took the relaxation's first steps, and DFT finished it. No distortion of lower symmetry was looked for, except any that an order of spins or orbitals brings, so the crystal may be unstable against one.", "The values with spin–orbit coupling rest on a further run, with no atom moved and the spins started along c. All the others leave it out.", "The hull is built from a list of measured and predicted phases of these elements, in the same method. Most of those were relaxed by a learned potential and then loosely by DFT, which in a few left the potential's cell as it was.", "In our tests the cohesive energies of 22 transition metals missed by 0.4 eV per atom on average, and a compound carries its elements' errors in proportion.", "The states at the Fermi level are averaged over about 0.1 eV.", "A label such as Co1 counts that element's sites, in the structure's order.", "The formation energy is relative to bcc Ta, bcc Nb and ferromagnetic fcc Co (lower in r²SCAN than its usual form).", "Our list of phases has no other structure of this formula, so none was compared.", "r²SCAN puts the magnetic metals Cr, Fe and Co too low in energy beside many of their compounds, so one that has been made can seem unstable, most of all where that element is among its competing phases. In our tests, the formation energies of CoSb, Co₂P, Zr₂Co, HfCo₂, FeGe, FeSi and Cr₃Si lay about 0.1 to 0.2 eV per atom above measured ones, but those of Pt's alloys with Cr or Fe (CrPt₃, FePt, FePt₃ and Fe₃Pt) lay about as far below.", "r²SCAN can give a metal moments that are too large, or that the real one lacks, and can choose the wrong order."], "values": {"formation_energy_eV_per_atom": -0.062, "energy_above_hull_meV_per_atom": 28, "cohesive_energy_eV_per_atom": 5.47, "band_gap_eV": 0.0, "states_at_fermi_level_per_eV_per_atom": 0.74, "unenhanced_sommerfeld_coefficient_mJ_per_K2_per_mol_of_atoms": 1.74, "density_g_per_cm3": 11.5, "volume_Å3_per_atom": 11.86, "magnetic_order": "ferromagnetic", "kind_of_order_is_decided_in_this_method": true, "net_moment_μB_per_formula_unit": 5.62, "formation_energy_with_spin_orbit_eV_per_atom": -0.067, "band_gap_with_spin_orbit_eV": 0.0, "states_at_fermi_level_with_spin_orbit_per_eV_per_atom": 0.74, "dimensions_of_bonding": 3, "is_polar": false, "nearest_neighbours_Å": {"Co–Co": 2.43, "Ta–Co": 2.55, "Nb–Co": 2.57}, "neighbours": {"Ta": "12 Co (3 at 2.55, 6 at 2.57 and 3 at 2.62 Å) [anticuboctahedron]", "Nb": "12 Co (6 at 2.57 and 6 at 2.59 Å) [cuboctahedron]", "Co1": "8 Co (4 at 2.52 and 4 at 2.57 Å), 2 Nb at 2.57 Å and 2 Ta at 2.62 Å [cuboctahedron]", "Co2": "8 Co at 2.43 to 2.70 Å, 3 Ta (1 at 2.55 and 2 at 2.57 Å) and 1 Nb at 2.59 Å [anticuboctahedron]"}, "shortest_distances_of_other_pairs_Å": {"Ta–Ta": 3.53, "Ta–Nb": 3.67}, "lowest_mixture_of_other_formulas": [{"formula": "Co", "share_of_atoms": 0.5}, {"formula": "TaCo", "space_group": "Pm-3m", "share_of_atoms": 0.333, "formation_energy_eV_per_atom": -0.207, "structure_is_from": "the Materials Project"}, {"formula": "NbCo", "space_group": "Pm-3m", "share_of_atoms": 0.167, "formation_energy_eV_per_atom": -0.127, "structure_is_from": "the Materials Project"}], "energy_above_that_mixture_meV_per_atom": 28}, "structure": {"cell": {"a": 5.131, "c": 18.716}, "sites": [["Ta", "6c", 0, 0, 0.218], ["Nb", "3a", 0, 0, 0], ["Co", "9e", 0.5, 0, 0], ["Co", "18h", 0.1579, 0.8421, 0.5565]], "relaxed_in": "r²SCAN", "before_relaxation": {"source": "a calculated one from the Open Quantum Materials Database", "space_group": "R-3m", "cell": {"a": 5.146, "c": 18.664}, "sites": [["Ta", "6c", 0, 0, 0.2183], ["Nb", "3a", 0, 0, 0], ["Co", "9e", 0.5, 0, 0], ["Co", "18h", 0.1569, 0.8431, 0.5566]]}}, "notes_on_the_results": {"notes": ["The relaxed crystal is itself among the listed phases, one from OQMD."]}, "run_times": {"relaxation_and_ground_state": ["The learned potential PET-OMat, first guess at the structure, which DFT may not use (12 atoms): 8 s on 4 vCPUs (Intel Xeon).", "r²SCAN single point, 4 runs (spin-polarised): from 42 s (12 atoms, 108 k-points) to 2.8 min (24 atoms, 200 k-points, light settings) on 4 vCPUs, summing to 7.5 min.", "r²SCAN single point (12 atoms, 320 k-points, spin-polarised, light settings): 63 s on one H100 GPU.", "r²SCAN single point, 3 runs (spin-polarised, light settings): from 2.2 min to 3.1 min (both of those: 12 atoms, 320 k-points) on 16 vCPUs (AMD EPYC), summing to 7.7 min.", "r²SCAN relaxation, 3 runs (spin-polarised): from 18 s (12 atoms, 320 k-points, 5 steps) to 92 s (24 atoms, 144 k-points, 6 steps) on 16 vCPUs (AMD EPYC), summing to 3.4 min.", "r²SCAN single point, 9 runs: from 6 s (12 atoms, 320 k-points, light settings) to 42 s (24 atoms, 200 k-points, spin-polarised, light settings) on 4 vCPUs, summing to 4.1 min.", "r²SCAN single point, 2 runs (24 atoms, spin-polarised): 4 s (160 k-points, light settings) and 6 s (392 k-points) on one H100 GPU.", "r²SCAN single point, 2 runs (48 atoms, spin-polarised): 28 s (100 k-points, light settings) and 66 s (196 k-points) on 16 vCPUs (AMD EPYC).", "r²SCAN single point, with its SCF unconverged, 2 runs (spin-polarised, light settings): 3.2 min (24 atoms, 200 k-points) and 4.7 min (12 atoms, 320 k-points) on 4 vCPUs (AMD EPYC).", "r²SCAN relaxation, with its SCF unconverged (12 atoms, 320 k-points, spin-polarised): 95 s on 16 vCPUs (AMD EPYC).", "r²SCAN relaxation (12 atoms, 320 k-points, spin-polarised, 2 steps): 3.2 min on 16 vCPUs (AMD EPYC 9R45).", "r²SCAN single point with band energies (12 atoms, 784 k-points, bands at 165 k-points, spin-polarised): 51 s on 4 vCPUs (AMD EPYC 9R45).", "r²SCAN single point with density of states (12 atoms, 196 k-points, 1,568-point k-mesh for the density of states, spin-polarised): 28 s on 4 vCPUs (AMD EPYC).", "r²SCAN+SOC single point with density of states (12 atoms, 196 k-points, 1,568-point k-mesh for the density of states): 3.6 min on 16 vCPUs (AMD EPYC).", "Together these used 7.0 vCPU-hours and 73 s of an H100."]}}